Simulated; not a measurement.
{"material": "amorphous SiO₂/largely crystalline HfO₂ with an oxide layer of Mo", "family": "dipole layers between amorphous silica and largely crystalline hafnia", "design": {"dopant": "Mo", "codopant": null, "share": 50}, "added_cations_1e14_per_cm2": {"Mo": 7.26}, "method": "Learned potentials made this structure. NEP89 quenched the two films, and PET-MAD relaxed them, and then, with every mass set to 25 u, melted the middle of the stack at 5000 K, held it at 3200 K for 4.5 ps, cooled it to 1400 K in 9 ps and then to 100 K, and relaxed it. r²SCAN at 500 eV (PAW, Γ point, dipole correction) then relaxed it for up to 12 steps, towards 0.12 eV/Å. Atoms tagged 0 stayed where the potentials put them, and those tagged 2 moved as one body. The undoped stacks' and crystalline oxides' values were calculated beforehand in the DFT code, with the same PAW files. A threshold shift is the vacuum step of a blank, which is the same stack with a layer of HfO₂, less this stack's.", "check_against_measurements": "This method missed its check: for six elements, differences between mean shifts were 0.32 V off, where 0.25 was allowed and predicting no change gives 0.44. That supports a large change's direction, and not its size. The other quantities are unchecked. No measured shift was compared for Mo.", "limits": "There is no silicon channel, gate metal or fixed charge, and the layer was put at the interface by hand. The potentials have no explicit long-range electrostatics. PET-MAD's energies favour large dipoles more than r²SCAN's do, so it probably exaggerates differences between layers. The slab's free faces can set its gap. The melt's height is fixed by an assumed volume for each oxide, which the added thickness mostly repeats.", "note": "This is one small glass. Its step scatters from glass to glass by 0.6 to 1.2 V, depending on the layer, so only the mean of many is a prediction. A state's shares are as the DFT code divides it among the atoms, and another division would give other shares.", "zero_of_the_shifts": "The blank only adds HfO₂ to HfO₂, which should shift nothing, yet its vacuum step lies 0.26 ± 0.05 V from that of the stack with no layer, for an unknown cause. So the zero of these shifts is unsure by about that much, and those from the blank were mostly more negative than the measured ones. This layer's mean shift is negative from the blank and positive from the stack with no layer, so the calculation doesn't show which way it moves a threshold.", "threshold_shift_of_all_cells_V": {"mean": -0.252, "standard_error": 0.083, "cells": 124, "mean_from_the_stack_with_no_layer": 0.008}, "r2SCAN": {"vacuum_step_hafnia_less_silica_eV": -1.276, "slab_gap_eV": 2.111, "highest_filled_state_shares": {"Si": 0.0, "O": 0.93, "Hf": 0.04, "Mo": 0.03}, "lowest_empty_state_shares": {"Si": 0.0, "O": 0.38, "Hf": 0.01, "Mo": 0.61}, "threshold_shift_V": -0.197, "largest_force_left_eV_per_angstrom": 1.341, "dopants": {"Mo": {"effective_coordination_number": 3.81, "oxygen_bond_angstrom": 1.779, "share_of_its_oxygens_on_Si": 0.1, "share_of_its_oxygens_on_Hf": 0.45}}, "Si_O_Si_bridges": 46, "oxygens_on_one_Si": 4, "O_O_bonds": 0}, "structure_from_the_learned_potentials": {"cell_angstrom": [10.5, 10.5, 31.0], "elements": "Si Si O O O O O Si O O Si O O O Si O O O Si O O Si Si O O O O Si O O O O Si O Si O Si O Si O O O O O Si O Si Si Si O O Si Si O O O O O O Si O O O O O Si O Si Si O Si O O O O Hf O Hf Hf Hf O O O O O O Hf Hf Hf O O O Hf Hf Hf O O O O O Hf O O O O Hf Hf O O Hf O Hf O O O Hf Hf O O O Hf Hf O O Hf O Hf Hf O Hf O Hf O O O O O O O O O O O O O O O O Mo O O O Mo Mo O O O O O Mo Mo O Mo O O O Mo O Mo O O O O O O O", "tags": "00011101010000001100100100011011000111101101111110000000010110110001011022212212211211211212211211212222111122221212121212111122212211111111222211111111111111111111111111111111", "positions_angstrom": [[7.484, 8.54, 6.259], [7.099, 0.85, 6.247], [1.597, 6.34, 5.916], [5.492, 0.68, 12.036], [5.537, 4.48, 12.141], [8.181, 0.16, 11.685], [4.735, 9.194, 8.925], [1.954, 9.421, 11.652], [6.748, 2.186, 5.381], [10.036, 1.873, 11.299], [2.865, 2.581, 6.384], [6.34, 3.605, 7.492], [8.898, 7.745, 6.305], [1.711, 3.65, 5.947], [1.023, 4.974, 6.558], [5.766, 0.5, 7.147], [3.029, 5.397, 12.269], [8.144, 4.667, 12.037], [5.43, 6.338, 6.022], [4.28, 2.982, 5.744], [7.042, 2.506, 11.026], [6.027, 9.98, 8.397], [9.657, 0.68, 8.077], [10.095, 4.474, 9.989], [5.428, 6.012, 7.638], [2.886, 7.628, 7.873], [1.308, 4.886, 8.16], [3.996, 4.192, 11.757], [1.248, 6.379, 10.562], [9.919, 5.189, 6.366], [6.625, 0.3, 9.64], [0.739, 6.363, 13.242], [6.574, 5.019, 8.274], [10.076, 2.051, 8.872], [5.82, 3.424, 5.95], [1.651, 2.882, 10.229], [6.831, 0.895, 11.126], [3.643, 2.721, 12.382], [1.867, 6.519, 12.063], [6.456, 7.503, 5.593], [3.824, 1.407, 10.173], [9.807, 6.492, 15.224], [7.07, 8.876, 7.807], [2.311, 8.037, 12.434], [6.852, 4.091, 11.265], [6.635, 4.823, 9.846], [0.884, 6.768, 14.843], [3.968, 1.216, 11.796], [9.677, 0.272, 11.025], [3.097, 2.569, 7.983], [2.08, 8.963, 5.787], [1.762, 10.338, 6.618], [2.645, 7.499, 6.269], [8.332, 1.097, 7.267], [2.472, 10.2, 8.061], [7.482, 9.965, 5.447], [10.321, 6.966, 8.317], [2.406, 8.94, 10.186], [4.007, 6.961, 5.579], [0.472, 5.718, 9.298], [2.858, 0.125, 12.241], [2.395, 1.121, 5.863], [9.553, 10.265, 9.442], [3.893, 4.045, 10.126], [0.201, 0.15, 6.947], [9.241, 6.435, 7.196], [7.943, 5.784, 7.887], [0.052, 2.891, 10.127], [3.154, 8.936, 8.795], [0.374, 9.861, 11.686], [3.104, 2.729, 9.56], [5.884, 4.93, 5.295], [5.568, 3.966, 23.689], [5.571, 7.466, 23.682], [8.096, 0.472, 23.883], [0.337, 7.451, 21.591], [8.093, 7.471, 23.88], [4.312, 0.466, 25.266], [5.115, 0.504, 21.613], [9.562, 3.968, 25.278], [2.842, 7.463, 23.873], [3.456, 0.503, 20.133], [9.927, 4.458, 16.757], [0.321, 0.479, 23.685], [5.102, 8.804, 15.802], [8.581, 9.801, 18.437], [4.313, 3.964, 25.272], [2.932, 5.685, 20.264], [2.874, 8.958, 20.101], [5.602, 2.218, 25.646], [8.212, 1.953, 18.198], [0.317, 3.966, 23.695], [9.562, 7.469, 25.267], [7.71, 2.183, 20.17], [7.994, 5.462, 20.495], [3.162, 2.212, 25.701], [6.719, 9.253, 22.028], [1.6, 5.676, 22.052], [0.353, 9.221, 25.629], [3.961, 3.57, 16.054], [1.73, 9.217, 24.162], [0.32, 7.465, 23.684], [2.846, 0.469, 23.876], [3.163, 9.214, 25.687], [4.181, 7.347, 19.943], [0.38, 0.332, 21.11], [5.286, 3.916, 21.585], [1.513, 2.648, 15.652], [8.412, 5.724, 25.7], [9.565, 0.47, 25.27], [5.572, 0.476, 23.687], [1.726, 2.216, 24.175], [9.539, 8.818, 21.045], [5.601, 9.217, 25.634], [1.184, 2.155, 22.04], [6.978, 5.719, 24.171], [7.757, 9.351, 20.244], [8.093, 3.969, 23.892], [9.603, 5.864, 21.609], [3.163, 5.719, 25.698], [0.326, 4.01, 21.602], [6.98, 9.221, 24.17], [9.084, 3.548, 20.776], [1.779, 5.5, 15.422], [5.47, 7.429, 21.546], [7.694, 7.014, 16.948], [4.31, 7.464, 25.261], [1.725, 5.713, 24.174], [8.414, 9.22, 25.698], [1.177, 9.267, 17.246], [0.352, 5.721, 25.646], [6.978, 2.22, 24.177], [1.09, 9.759, 19.287], [8.973, 0.73, 20.826], [9.146, 2.033, 15.658], [4.041, 2.261, 21.67], [7.139, 7.36, 20.251], [6.638, 2.244, 22.025], [10.33, 7.702, 17.606], [1.6, 7.275, 20.041], [8.414, 2.219, 25.705], [5.601, 5.718, 25.638], [0.354, 2.216, 25.649], [2.842, 3.965, 23.889], [10.216, 10.396, 16.526], [7.361, 5.544, 14.531], [6.736, 5.632, 22.092], [3.924, 1.306, 14.508], [10.339, 3.287, 15.496], [1.091, 1.648, 19.669], [4.244, 9.149, 21.67], [2.282, 0.277, 16.351], [9.224, 6.39, 17.184], [8.586, 0.51, 17.122], [1.428, 8.098, 15.523], [6.423, 0.539, 20.084], [3.008, 5.601, 18.066], [9.999, 4.078, 13.964], [1.582, 4.063, 20.06], [3.322, 1.674, 16.018], [3.351, 5.237, 16.385], [4.54, 6.268, 15.829], [8.671, 5.735, 13.498], [3.99, 3.939, 19.966], [1.541, 9.242, 21.918], [8.545, 7.28, 12.837], [4.911, 9.562, 17.28], [4.269, 5.705, 21.81], [2.754, 2.33, 19.874], [6.071, 9.035, 18.45], [4.759, 0.914, 17.037], [7.238, 0.036, 16.208], [3.056, 2.379, 18.192], [9.071, 5.632, 18.799], [6.645, 3.987, 20.013], [3.245, 8.995, 17.973]]}, "structure_after_r2SCAN": {"cell_angstrom": [10.5, 10.5, 31.0], "elements": "Si Si O O O O O Si O O Si O O O Si O O O Si O O Si Si O O O O Si O O O O Si O Si O Si O Si O O O O O Si O Si Si Si O O Si Si O O O O O O Si O O O O O Si O Si Si O Si O O O O Hf O Hf Hf Hf O O O O O O Hf Hf Hf O O O Hf Hf Hf O O O O O Hf O O O O Hf Hf O O Hf O Hf O O O Hf Hf O O O Hf Hf O O Hf O Hf Hf O Hf O Hf O O O O O O O O O O O O O O O O Mo O O O Mo Mo O O O O O Mo Mo O Mo O O O Mo O Mo O O O O O O O", "tags": "00011101010000001100100100011011000111101101111110000000010110110001011022212212211211211212211211212222111122221212121212111122212211111111222211111111111111111111111111111111", "positions_angstrom": [[7.484, 8.54, 6.259], [7.099, 0.85, 6.247], [1.597, 6.34, 5.916], [5.442, 0.594, 12.032], [5.501, 4.445, 12.149], [8.15, 0.16, 11.703], [4.735, 9.194, 8.925], [1.884, 9.323, 11.65], [6.748, 2.186, 5.381], [10.001, 1.864, 11.291], [2.865, 2.581, 6.384], [6.34, 3.605, 7.492], [8.898, 7.745, 6.305], [1.711, 3.65, 5.947], [1.023, 4.974, 6.558], [5.766, 0.5, 7.147], [2.99, 5.325, 12.271], [8.112, 4.498, 12.094], [5.43, 6.338, 6.022], [4.28, 2.982, 5.744], [6.927, 2.464, 10.971], [6.027, 9.98, 8.397], [9.657, 0.68, 8.077], [10.042, 4.456, 9.956], [5.428, 6.012, 7.638], [2.886, 7.628, 7.873], [1.308, 4.886, 8.16], [3.962, 4.11, 11.79], [1.181, 6.306, 10.605], [9.919, 5.189, 6.366], [6.625, 0.267, 9.647], [0.651, 5.954, 13.294], [6.574, 5.019, 8.274], [10.076, 2.051, 8.872], [5.82, 3.424, 5.95], [1.624, 2.888, 10.238], [6.78, 0.856, 11.135], [3.642, 2.624, 12.432], [1.749, 6.379, 12.132], [6.456, 7.503, 5.593], [3.74, 1.336, 10.184], [9.64, 5.593, 15.302], [7.07, 8.876, 7.807], [2.036, 7.939, 12.506], [6.797, 4.044, 11.25], [6.633, 4.847, 9.857], [0.68, 6.06, 14.933], [3.912, 1.124, 11.8], [9.636, 0.269, 11.016], [3.097, 2.569, 7.983], [2.08, 8.963, 5.787], [1.762, 10.338, 6.618], [2.645, 7.499, 6.269], [8.332, 1.097, 7.267], [2.472, 10.2, 8.061], [7.482, 9.965, 5.447], [10.321, 6.966, 8.317], [2.442, 8.851, 10.212], [4.007, 6.961, 5.579], [0.446, 5.697, 9.297], [2.821, 0.01, 12.236], [2.395, 1.121, 5.863], [9.504, 10.267, 9.434], [3.896, 3.956, 10.158], [0.201, 0.15, 6.947], [9.241, 6.435, 7.196], [7.943, 5.784, 7.887], [0.025, 2.888, 10.131], [3.154, 8.936, 8.795], [0.328, 9.836, 11.639], [3.072, 2.684, 9.566], [5.884, 4.93, 5.295], [4.67, 2.885, 23.919], [4.672, 6.386, 23.912], [7.198, -0.608, 24.113], [-0.573, 6.399, 21.828], [7.195, 6.39, 24.11], [3.414, -0.615, 25.496], [4.258, -0.563, 21.84], [8.663, 2.888, 25.508], [1.944, 6.382, 24.103], [2.57, -0.555, 20.466], [9.38, 3.664, 17.002], [-0.577, -0.602, 23.914], [4.317, 7.918, 15.928], [7.82, 8.809, 18.642], [3.415, 2.884, 25.501], [2.021, 4.63, 20.57], [2.025, 7.888, 20.354], [4.703, 1.138, 25.876], [7.416, 0.954, 18.41], [-0.581, 2.886, 23.925], [8.664, 6.389, 25.497], [6.838, 1.124, 20.373], [7.123, 4.427, 20.642], [2.264, 1.131, 25.93], [5.86, 8.209, 22.231], [0.687, 4.6, 22.294], [-0.545, 8.14, 25.859], [3.449, 2.693, 16.635], [0.832, 8.136, 24.392], [-0.579, 6.384, 23.914], [1.948, -0.611, 24.105], [2.265, 8.134, 25.917], [3.313, 6.261, 20.174], [-0.483, -0.739, 21.293], [4.434, 2.882, 21.801], [0.97, 1.891, 15.956], [7.514, 4.644, 25.929], [8.667, -0.61, 25.499], [4.674, -0.604, 23.917], [0.828, 1.136, 24.404], [8.674, 7.773, 21.203], [4.703, 8.137, 25.863], [0.298, 1.082, 22.256], [6.08, 4.638, 24.401], [6.885, 8.29, 20.418], [7.195, 2.889, 24.122], [8.708, 4.799, 21.795], [2.265, 4.638, 25.927], [-0.583, 2.934, 21.835], [6.082, 8.14, 24.4], [8.216, 2.523, 20.897], [1.721, 4.875, 15.435], [4.599, 6.364, 21.775], [7.452, 6.304, 16.762], [3.412, 6.383, 25.491], [0.827, 4.633, 24.404], [7.516, 8.139, 25.928], [0.564, 8.444, 17.438], [-0.546, 4.64, 25.875], [6.079, 1.14, 24.406], [0.304, 8.729, 19.505], [8.103, -0.307, 21.035], [8.582, 1.194, 15.939], [3.166, 1.229, 21.898], [6.23, 6.322, 20.47], [5.761, 1.17, 22.229], [10.014, 6.671, 17.791], [0.731, 6.238, 20.333], [7.516, 1.138, 25.935], [4.703, 4.637, 25.868], [-0.545, 1.135, 25.878], [1.944, 2.885, 24.119], [9.545, 9.505, 16.778], [6.978, 4.65, 14.708], [5.887, 4.556, 22.286], [3.324, 0.704, 14.769], [9.772, 2.44, 15.726], [0.238, 0.603, 19.872], [3.384, 8.072, 21.92], [1.693, -0.551, 16.525], [8.778, 5.5, 17.371], [7.886, -0.46, 17.352], [0.999, 7.403, 15.722], [5.536, -0.536, 20.269], [1.879, 4.578, 18.365], [9.498, 3.19, 14.194], [0.717, 2.977, 20.339], [2.758, 0.852, 16.326], [2.834, 4.378, 16.882], [4.172, 5.371, 16.958], [8.27, 5.224, 13.827], [3.125, 2.922, 20.204], [0.65, 8.182, 22.157], [7.917, 6.835, 13.519], [4.195, 8.591, 17.451], [3.391, 4.649, 22.088], [1.893, 1.276, 20.173], [5.408, 7.969, 18.512], [4.149, -0.043, 17.29], [6.604, -0.885, 16.333], [2.294, 1.278, 18.51], [8.175, 4.951, 18.967], [5.778, 2.932, 20.208], [2.552, 8.088, 18.253]]}, "run_times": ["melt and quench of 2 cells with the learned potential PET-MAD, 64 runs (176 atoms): 2,245 to 7,920 s each on 4 vCPUs (AMD EPYC, Intel Xeon).", "r²SCAN relaxation, 128 runs (176 atoms): 134 to 1,519 s each on 16 vCPUs (AMD EPYC, Intel Xeon).", "HSE06 single point, 4 runs (176 atoms): 613 to 1,022 s each on 16 vCPUs (AMD EPYC, Intel Xeon)."]}